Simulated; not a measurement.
{"formula": "LaY3", "space_group": "Cmmm", "property": "relaxed structure and formation energy", "method": {"name": "r²SCAN", "program": "dft", "known_error": "On alloys and other crystals with few anions or none in our tests, it missed measured formation enthalpies by 0.05 eV per atom and volumes by 1.5% on average. Its competing phases and elements may have used any of our builds. Put on one zero, their energies agreed within 0.13 meV per atom in nine of ten, but about one magnetic run in fifty ended in another state."}, "notes": ["A learned potential took the relaxation's first steps, and DFT finished it. No distortion of lower symmetry was looked for, except any that an order of spins or orbitals brings, so the crystal may be unstable against one.", "The hull is built from a list of measured and predicted phases of these elements, in the same method. Most of those were relaxed by a learned potential and then loosely by DFT, which in a few left the potential's cell as it was.", "In our tests the cohesive energies of 22 transition metals missed by 0.4 eV per atom on average, and a compound carries its elements' errors in proportion.", "The states at the Fermi level are averaged over about 0.1 eV.", "A label such as Y1 counts that element's sites, in the structure's order.", "The formation energy is relative to double hcp La and hcp Y (ferromagnetic in r²SCAN, unlike the real metal; the moments lower that metal by about 40 meV per Y atom)."], "caution": "Some of these results are doubtful; see the notes after them.", "values": {"formation_energy_eV_per_atom": 0.059, "energy_above_hull_meV_per_atom": 59, "cohesive_energy_eV_per_atom": 4.01, "band_gap_eV": 0.0, "states_at_fermi_level_per_eV_per_atom": 1.33, "unenhanced_sommerfeld_coefficient_mJ_per_K2_per_mol_of_atoms": 3.13, "density_g_per_cm3": 4.89, "volume_Å3_per_atom": 34.43, "magnetic_order": "antiferromagnetic", "kind_of_order_is_decided_in_this_method": true, "net_moment_μB_per_formula_unit": 0.0, "dimensions_of_bonding": 3, "is_polar": false, "nearest_neighbours_Å": {"La–Y": 3.64, "Y–Y": 3.64}, "neighbours": {"La": "10 Y (8 at 3.64 and 2 at 3.67 Å) and 2 La at 3.69 Å [cuboctahedron]", "Y1": "10 Y (8 at 3.64 and 2 at 3.69 Å) and 2 La at 3.67 Å [cuboctahedron]", "Y2": "4 La at 3.64 Å and 8 Y (4 at 3.64, 2 at 3.67 and 2 at 3.69 Å) [cuboctahedron]"}, "lowest_mixture_of_other_formulas": [{"formula": "Y", "share_of_atoms": 0.75}, {"formula": "La", "share_of_atoms": 0.25}], "energy_above_that_mixture_meV_per_atom": 59}, "structure": {"cell": {"a": 7.349, "b": 10.149, "c": 3.693}, "sites": [["La", "2a", 0, 0, 0], ["Y", "2b", 0.5, 0, 0], ["Y", "4f", 0.25, 0.25, 0.5]], "relaxed_in": "r²SCAN", "before_relaxation": {"source": "a calculated one from the Alexandria database", "space_group": "Cmmm", "cell": {"a": 7.24, "b": 10.098, "c": 3.638}, "sites": [["La", "2a", 0, 0, 0], ["Y", "2b", 0.5, 0, 0], ["Y", "4f", 0.25, 0.25, 0.5]]}}, "notes_on_the_results": {"notes": ["Another structure of this formula, one built by analogy with a form of LaTb₃, in space group P6_3/mmc, lies 34 meV per atom below the crystal. That structure has a formation energy of 0.026 eV per atom and 35.2 Å³ per atom, and is listed with 8 atoms in its primitive cell. On its own mesh of k-points, that structure's gap is zero in r²SCAN.", "Only some starts reach its moments, and DFT often gives such a metal moments that the real one lacks, so this one's may not be real."]}, "run_times": {"relaxation_and_ground_state": ["The learned potential PET-MAD, first guess at the structure, which DFT may not use (4 atoms): 14 s on 4 vCPUs (AMD EPYC).", "r²SCAN single point, 21 runs: from 6 s (4 atoms, 256 k-points, light settings) to 42 s (8 atoms, 120 k-points, spin-polarised, light settings) on 4 vCPUs (AMD EPYC), summing to 5.7 min.", "r²SCAN single point (8 atoms, 864 k-points, spin-polarised): 76 s on 16 vCPUs (AMD EPYC).", "r²SCAN relaxation, 7 runs: from 9 s (4 atoms, 250 k-points, spin-polarised, 4 steps) to 40 s (8 atoms, 144 k-points, spin-polarised, 5 steps) on 16 vCPUs (AMD EPYC), summing to 1.9 min.", "r²SCAN single point with band energies (8 atoms, 864 k-points, bands at 174 k-points, spin-polarised): 69 s on 16 vCPUs (AMD EPYC).", "Together these used 92 vCPU-minutes."]}}